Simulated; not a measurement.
{"fragment": "H", "formula": "H", "covered_by": "Si*, 12 in the cell, or 7.9 a nm²", "face": "TaSi₂(10-12)", "about": "Part of a network of reactions for the thermal atomic layer deposition of TaSi2 on itself. The slab was cut from the crystal at rev-vdW-DF2's lattice (a = 4.800, c = 6.586 Å), and is 7.6 Å thick, with its lowest 52% of atoms held and Si outermost. In rev-vdW-DF2 it had the lowest surface energy of 24 endings of 6 low-index faces that aren't polar, each in its smallest cell, at chemical potentials midway between those of the film's equilibria with its two neighbouring solids. In rev-vdW-DF2's tests of this slab with Cl, CO and an adatom, a finer k-mesh than the energies' moved an energy of adsorption by up to 0.009 eV (0.6%), a wider cell (where the site was the same) by 0.01 eV (0.7%), and more held layers by 0.06 eV (3.8%), where the percentages are of those energies' mean size.", "method": "Plane-wave PAW DFT in our DFT code. rev-vdW-DF2 made the structures and vibrations, from starts that learned potentials proposed, and r²SCAN+rVV10, optB88-vdW and RPBE are single points on those structures. optB88-vdW is close kin to rev-vdW-DF2, so their agreement shows little. RPBE has no dispersion, so it binds large fragments too weakly, to the slab and to each other. A star marks what is adsorbed. Energies are electronic, with no zero-point energy unless they say so. PET-MAD ran with D3 dispersion. The slab is Ta27Si60, with its lowest 45 atoms held, in a cell of 1.53 nm² by 22.5 Å, with a dipole correction. Its k-mesh is 2×2 shifted for structures and 3×3 shifted for energies, which are extrapolated from a Gaussian smearing of 0.2 eV. Each energy had a search for lower electronic states. rev-vdW-DF2's also tested for a magnet, and the other methods have spin only where it found one. In a bond or a structure the slab's atoms are marked (s) and the layer's (l), and z is from the slab's highest atom under the layer alone. Atoms count as bonded within 1.22 times the sum of their covalent radii plus 0.1 Å, and hollows of different stacking aren't told apart. Wavenumbers are with the slab held still, so by the reduced mass the stretch of a bond to one of its atoms is too low, by up to about half where that atom is much the lighter. The layer is held still too, so the stretch of a heavy atom's bond to one of its light atoms can be several times too low. The layer serves as the surface. Its atoms stay near their places in the lowest arrangement found in which all touch the slab, and none of the slab's moves by over about 1.8 Å. Each energy is taken against that layer alone. Whatever the equation names is added to the whole layer. Whether such a layer would form, or last at a process's temperature, isn't tested here.", "the_layer_alone_in_rev-vdW-DF2": {"copies_by_their_bonds": {"Si to 2 Si and 2 Ta": 6, "Si to 2 Si and 1 Ta": 3, "Si to 3 Si and 1 Ta": 3}, "contacts_of_bonding_length_between_copies": {"Si–Si": 12}}, "known_errors": ["Against 9 binding energies of H, O and small molecules on Ru, Rh and Ir, derived from measurements, the mean absolute error was 0.33 eV (29% of the mean size) in rev-vdW-DF2, 0.49 (43%) in r²SCAN+rVV10, 0.33 (29%) in optB88-vdW and 0.29 (25%) in RPBE. In rev-vdW-DF2, all of them were too strong. RPBE's error is mostly that of NH₃ and two alkanes, which it binds too weakly or not at all. In rev-vdW-DF2, 7 differences between them of over 0.2 eV (0.61 on average) were 25% off, and 100% had the right sign. So rev-vdW-DF2 missed our pass mark (0.2 eV and 25%, with differences under 50% off and 85% right in sign). Trends between faces are barely tested. No measured case had a halogen, a precursor or a large ligand, or was on Mo or a compound.", "That check is of clean faces. Among spectators only two values were checked, water's binding among O on Ru and CO's barrier to burning among O on Rh (with 0.44 of a layer, against the measured 0.5), and the mean absolute error was 0.18 eV (20% of the mean size) in rev-vdW-DF2, 0.33 (37%) in r²SCAN+rVV10, 0.18 (21%) in optB88-vdW and 0.27 (30%) in RPBE. These are too few for a pass.", "A lower arrangement may exist. A fragment that is no step's reactant has seldom had such a start.", "Of 161 random states and tops on covered faces, a search twice as long from another seed found one lower by over 0.1 eV for 29 (18%), by 1.12 eV at most, and only a higher one for 25. It found one for 1 of the 2 that had none.", "In 14 random cases with no spin in the narrower cells, VASP's r²SCAN+rVV10 gave the saddles' heights over their two ends within 0.008 eV of this program's on average (1.0% of their mean size), and 0.04 eV at worst."], "search": "The learned potential PET-MAD relaxed 32 starts. Another learned potential relaxed the lowest again, with more starts. DFT relaxed 4 of the proposed structures.", "reaction": "0.5 H2(g) → H*", "its_energy_eV": {"covered": {"rev-vdW-DF2": -0.08, "r²SCAN+rVV10": -0.15, "optB88-vdW": -0.06, "RPBE": 0.02, "range": "0.17 eV, of values near zero (0.09 eV without RPBE)", "signs": "too near zero to tell"}, "clean": {"rev-vdW-DF2": -0.36, "r²SCAN+rVV10": -0.46, "optB88-vdW": -0.33, "RPBE": -0.22}}, "rise_from_the_clean_face_eV": {"rev-vdW-DF2": 0.27, "r²SCAN+rVV10": 0.31, "optB88-vdW": 0.27, "RPBE": 0.24, "range": "0.07 eV, 26% of their mean size (0.04 eV without RPBE)", "signs": "agree"}, "in_rev-vdW-DF2": {"bonded": "H to 1 Si and 1 Ta", "bonded_on_the_clean_face": "H to 1 Si and 1 Ta", "bonds_to_the_slab_Å": {"H1–Si(s)": [1.69], "H1–Ta(s)": [1.97]}, "bader_charge_e": -0.54, "work_function_eV": {"the_layer_alone": 4.83, "with_it": 4.8}, "wavenumbers_cm-1": "587 1008 1224", "structure_Å": "H1 0.00 0.00 0.75; Ta(s) -0.78 -0.92 -0.80; Si(s) 0.17 1.50 -0.02"}, "run_times": ["a search for a fragment's layers with the learned potential PET-MAD (120 atoms): 3,167 s on 16 vCPUs (AMD EPYC).", "anneals by molecular dynamics, and relaxations with a learned potential, and not DFT (99 atoms): 112 s on one shared H100.", "relaxations with a learned potential, and not DFT, 2 runs (99 to 100 atoms): 1 to 6 s each on one shared H100.", "rev-vdW-DF2 relaxation of a slab in our DFT code, 9 runs (99 to 100 atoms): 75 to 207 s each on 16 vCPUs (AMD EPYC, Intel Xeon).", "rev-vdW-DF2 single point on a slab in our DFT code, with a search for lower electronic states, 4 runs (99 to 100 atoms): 100 to 362 s each on 16 vCPUs (AMD EPYC, Intel Xeon).", "a search for a fragment's poses with the learned potential PET-MAD (100 atoms): 217 s on 16 vCPUs (Intel Xeon).", "r²SCAN+rVV10 single point on a slab in our DFT code, with a search for lower electronic states, 2 runs (99 to 100 atoms): 167 to 194 s each on 16 vCPUs (AMD EPYC).", "optB88-vdW single point on a slab in our DFT code, with a search for lower electronic states, 2 runs (99 to 100 atoms): 53 to 123 s each on 16 vCPUs (AMD EPYC).", "RPBE single point on a slab in our DFT code, with a search for lower electronic states, 2 runs (99 to 100 atoms): 55 to 57 s each on 16 vCPUs (AMD EPYC, Intel Xeon).", "rev-vdW-DF2 force constants of an adsorbate by finite differences in our DFT code (100 atoms): 113 s on 16 vCPUs (AMD EPYC)."]}